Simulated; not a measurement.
{"material": "amorphous HfMgO₃ on Ge₇Sn", "family": "amorphous insulators on silicon, germanium and other cubic channels", "design": {"channel": "Ge7Sn", "host": "Mg", "guest": "Hf", "share": 0.5, "nitrogen": 0}, "what": "one periodic stack of amorphous HfMgO₃ and Ge₇Sn(001), with two interfaces", "formula": "Hf28Mg28Sn12Ge76O100", "method": "A stack is periodic, with two abrupt interfaces on Ge₇Sn(001), and has no native oxide, interlayer, hydrogen or fixed charge. The insulator has just enough extra anions to take the electrons of the faces' cut bonds. The channel is an unstrained, ordered cell of eight atoms, and not a random alloy. The insulator was melted and quenched between the faces by the learned potential PET-MAD, with every mass set to 25 u, under restraints that keep the channel whole, its back bonds free of anions, the anions apart and the film unpolarised. Then r²SCAN relaxed it for up to about eight steps at one k-point, with the channel's inner planes held, and lined up the two sides by the potentials at their atoms. The insulator's edges are medians over 6 cells of the glass alone, which PET-MAD quenched and r²SCAN relaxed. They are from PBE0 with 1/ε∞ of exact exchange, in one snapshot of PET-MAD's zero-point and 300 K vibrations. The channel's edges are HSE06's at r²SCAN's lattice, with the valence edge raised as spin–orbit coupling raises r²SCAN's. The code is our DFT code, but for the channel's lattice and spin–orbit shift and the glass's ε∞, which are VASP's.", "check_against_measurements": {"summary": "This method failed its check, against internal photoemission from one group on 12 channels and photoemission from seven groups on silicon. Between channels, a change in the insulator's conduction edge over the channel's valence edge was 0.68 eV off (root mean square), where 0.5 was allowed and predicting no change gives 0.70. A change of insulator was 0.69 eV off for electrons, against 0.64, and 0.87 for holes, against 0.92. Without silica, both were about twice as far off as predicting no change. Against internal photoemission, the conduction edges of insulators other than silica lay 0.5 eV too low on silicon, on average, and 0.5 eV too high on germanium. Barriers for holes were 0.7 eV too high on average, and Al₂O₃'s and HfO₂'s on silicon 0.9 to 2.3 eV too high. Nine of the alloy channels weren't compared, SiGe among them. The channel's gap, which the barrier for electrons subtracts, is unchecked, as are the density, the permittivity and the bonds.", "properties": {}}, "caveats": ["The potential feels no long-range field, and it sets where the ions near the interface end up, and so the interface's dipole. Melting eight pairs again in r²SCAN moved their mean barriers by up to 0.7 eV, and the standard errors leave that out.", "A stack has a gap if r²SCAN gives it over 0.3 eV at its one k-point. The others are averaged in, and the mean is unsound if they are the majority.", "By our own rule, a cell is partly crystallised if its cations' strongest Bragg peak is over half a perfect crystal's. Glassy ones have 0.15 to 0.4 of it, and some lie between.", "The hybrid's gaps of these glasses can miss those of real films by about 2 eV either way. Silica's is 9.9 eV against a measured 8.9 (Afanas'ev and Stesmans, 2000)."], "caution": "Some of these results are doubtful; see the notes after them.", "this_stack": {"electron_barrier_ev": 3.002, "hole_barrier_ev": 3.148, "r2scan_gap_at_one_k_point_ev": 0.644}, "mean_of_all_stacks": {"electron_barrier_ev": 3.295, "hole_barrier_ev": 2.852, "percent_with_a_gap": 80.0}, "partly_crystallised": false, "strongest_bragg_peak_of_the_cations": 0.255, "mean_atom_of_the_channel_faces": {"bonds_to_insulator_anions": 2.125, "bonds_to_insulator_cations": 0.062, "bonds_along_the_face": 0.0, "share_with_under_four_bonds": 0.0}, "largest_force_left_ev_angstrom": 0.115, "quench_ps": 14.4, "structure_from_learned_potential": {"lattice_angstrom": [[11.592, 0.0, 0.0], [0.0, 11.592, 0.0], [0.0, 0.0, 30.725]], "sites_fractional": [["Ge", 0.0152, 0.0358, 0.4763], ["Ge", 0.2107, 0.2428, 0.4683], ["Ge", 0.0281, 0.5314, 0.4832], ["Ge", 0.2274, 0.7412, 0.4745], ["Ge", 0.5191, 0.0228, 0.4688], ["Ge", 0.7385, 0.2306, 0.472], ["Ge", 0.5213, 0.5161, 0.4754], ["Ge", 0.6862, 0.7493, 0.4962], ["Ge", 0.1128, 0.3906, 0.4258], ["Sn", 0.3672, 0.1336, 0.4237], ["Ge", 0.1162, 0.8814, 0.4304], ["Sn", 0.3719, 0.6249, 0.4261], ["Ge", 0.6233, 0.3734, 0.4287], ["Sn", 0.8792, 0.1273, 0.419], ["Ge", 0.6179, 0.8663, 0.4285], ["Sn", 0.8588, 0.6488, 0.4411], ["Ge", 0.0075, 0.2631, 0.3753], ["Ge", 0.2434, 0.9919, 0.3786], ["Ge", 0.997, 0.7522, 0.3818], ["Ge", 0.2457, 0.4948, 0.3772], ["Ge", 0.505, 0.2573, 0.3773], ["Ge", 0.7421, 0.9885, 0.3781], ["Ge", 0.5016, 0.752, 0.3774], ["Ge", 0.7535, 0.5021, 0.3833], ["Ge", 0.125, 0.125, 0.3317], ["Ge", 0.375, 0.375, 0.3317], ["Ge", 0.125, 0.625, 0.3317], ["Ge", 0.375, 0.875, 0.3317], ["Ge", 0.625, 0.125, 0.3317], ["Ge", 0.875, 0.375, 0.3317], ["Ge", 0.625, 0.625, 0.3317], ["Ge", 0.875, 0.875, 0.3317], ["Ge", 0.0041, 0.9959, 0.2861], ["Ge", 0.2459, 0.2541, 0.2861], ["Ge", 0.0041, 0.4959, 0.2861], ["Ge", 0.2459, 0.7541, 0.2861], ["Ge", 0.5041, 0.9959, 0.2861], ["Ge", 0.7459, 0.2541, 0.2861], ["Ge", 0.5041, 0.4959, 0.2861], ["Ge", 0.7459, 0.7541, 0.2861], ["Ge", 0.125, 0.375, 0.2374], ["Sn", 0.375, 0.125, 0.2374], ["Ge", 0.125, 0.875, 0.2374], ["Sn", 0.375, 0.625, 0.2374], ["Ge", 0.625, 0.375, 0.2374], ["Sn", 0.875, 0.125, 0.2374], ["Ge", 0.625, 0.875, 0.2374], ["Sn", 0.875, 0.625, 0.2374], ["Ge", 0.0041, 0.2541, 0.1886], ["Ge", 0.2459, 0.9959, 0.1886], ["Ge", 0.0041, 0.7541, 0.1886], ["Ge", 0.2459, 0.4959, 0.1886], ["Ge", 0.5041, 0.2541, 0.1886], ["Ge", 0.7459, 0.9959, 0.1886], ["Ge", 0.5041, 0.7541, 0.1886], ["Ge", 0.7459, 0.4959, 0.1886], ["Ge", 0.125, 0.125, 0.143], ["Ge", 0.375, 0.375, 0.143], ["Ge", 0.125, 0.625, 0.143], ["Ge", 0.375, 0.875, 0.143], ["Ge", 0.625, 0.125, 0.143], ["Ge", 0.875, 0.375, 0.143], ["Ge", 0.625, 0.625, 0.143], ["Ge", 0.875, 0.875, 0.143], ["Ge", 0.0058, 0.0003, 0.0983], ["Ge", 0.2499, 0.2531, 0.0957], ["Ge", 0.0046, 0.501, 0.0962], ["Ge", 0.2445, 0.7537, 0.0959], ["Ge", 0.4989, 0.9978, 0.0972], ["Ge", 0.7494, 0.2548, 0.0975], ["Ge", 0.5074, 0.4911, 0.0957], ["Ge", 0.7491, 0.7503, 0.0963], ["Ge", 0.1406, 0.3914, 0.0515], ["Sn", 0.3741, 0.1195, 0.0437], ["Ge", 0.1276, 0.8876, 0.0486], ["Sn", 0.3857, 0.6313, 0.0488], ["Ge", 0.6349, 0.3705, 0.046], ["Sn", 0.8943, 0.143, 0.0499], ["Ge", 0.621, 0.8727, 0.0515], ["Sn", 0.8884, 0.6379, 0.0434], ["Ge", 0.0222, 0.2827, 0.0024], ["Ge", 0.2713, 0.961, 0.9944], ["Ge", 0.9779, 0.8147, 0.9969], ["Ge", 0.2649, 0.4989, 0.9988], ["Ge", 0.5469, 0.2092, 0.9998], ["Ge", 0.7551, 0.9985, 0.0145], ["Ge", 0.505, 0.7617, 0.9957], ["Ge", 0.732, 0.5246, 0.0005], ["Mg", 0.6253, 0.1379, 0.7921], ["O", 0.4546, 0.4544, 0.619], ["O", 0.5252, 0.1282, 0.6444], ["Mg", 0.4422, 0.8273, 0.5457], ["O", 0.6569, 0.0403, 0.5766], ["O", 0.6779, 0.4846, 0.5796], ["O", 0.3591, 0.3084, 0.6879], ["Hf", 0.5487, 0.5915, 0.5857], ["O", 0.0643, 0.9477, 0.7578], ["O", 0.5763, 0.4076, 0.914], ["O", 0.052, 0.2104, 0.7607], ["Mg", 0.2435, 0.6496, 0.5659], ["O", 0.6603, 0.0923, 0.982], ["Mg", 0.8435, 0.6838, 0.7519], ["O", 0.7164, 0.5908, 0.7741], ["Hf", 0.347, 0.2265, 0.8249], ["O", 0.5657, 0.435, 0.788], ["Mg", 0.8705, 0.6691, 0.861], ["Hf", 0.2343, 0.5249, 0.7746], ["O", 0.6495, 0.6934, 0.6282], ["Mg", 0.9885, 0.4796, 0.7994], ["Hf", 0.6214, 0.3846, 0.8507], ["O", 0.5146, 0.2166, 0.9434], ["Hf", 0.8877, 0.2124, 0.744], ["Mg", 0.0304, 0.8332, 0.6174], ["Mg", 0.2951, 0.4618, 0.6628], ["O", 0.1919, 0.7022, 0.8796], ["Mg", 0.2007, 0.2551, 0.7331], ["O", 0.6255, 0.5671, 0.8579], ["O", 0.3938, 0.6984, 0.5955], ["O", 0.6952, 0.9556, 0.6575], ["O", 0.516, 0.7505, 0.9367], ["O", 0.6491, 0.204, 0.8517], ["Hf", 0.6827, 0.8595, 0.5988], ["O", 0.6556, 0.0952, 0.4819], ["O", 0.3251, 0.1945, 0.8957], ["Mg", 0.8286, 0.6797, 0.6591], ["O", 0.4418, 0.3485, 0.8522], ["Mg", 0.8496, 0.9643, 0.8308], ["O", 0.0232, 0.828, 0.9414], ["O", 0.4113, 0.5518, 0.9154], ["Hf", 0.9692, 0.4664, 0.6949], ["Mg", 0.7106, 0.123, 0.6297], ["O", 0.3702, 0.6094, 0.8084], ["O", 0.3513, 0.0202, 0.6981], ["O", 0.5135, 0.7736, 0.8332], ["O", 0.7555, 0.5197, 0.9423], ["Mg", 0.8736, 0.9713, 0.6574], ["Mg", 0.362, 0.7363, 0.7248], ["O", 0.1398, 0.6319, 0.5024], ["Mg", 0.8531, 0.2256, 0.8556], ["O", 0.8445, 0.9017, 0.9808], ["Hf", 0.1433, 0.2203, 0.9017], ["O", 0.0455, 0.2666, 0.5939], ["Mg", 0.5231, 0.9766, 0.6753], ["O", 0.8773, 0.1064, 0.6181], ["O", 0.2827, 0.5848, 0.7098], ["O", 0.7884, 0.239, 0.5277], ["Mg", 0.864, 0.8771, 0.9158], ["O", 0.2201, 0.3872, 0.9061], ["O", 0.1395, 0.4971, 0.8296], ["Mg", 0.143, 0.6625, 0.6802], ["Mg", 0.934, 0.1731, 0.5615], ["O", 0.0428, 0.957, 0.66], ["O", 0.5069, 0.8995, 0.6019], ["O", 0.7797, 0.5131, 0.6892], ["Mg", 0.6666, 0.3204, 0.5613], ["O", 0.7483, 0.7723, 0.8855], ["Mg", 0.7605, 0.0243, 0.5271], ["Hf", 0.874, 0.4031, 0.9156], ["Hf", 0.4743, 0.0814, 0.5805], ["O", 0.9701, 0.6506, 0.6986], ["O", 0.5733, 0.9989, 0.7378], ["O", 0.9406, 0.3896, 0.9756], ["O", 0.0064, 0.462, 0.5326], ["O", 0.1046, 0.2055, 0.9649], ["O", 0.3585, 0.2334, 0.6043], ["O", 0.3538, 0.8335, 0.9825], ["O", 0.203, 0.5863, 0.9569], ["O", 0.5805, 0.3765, 0.7026], ["O", 0.7979, 0.3943, 0.8517], ["Hf", 0.0942, 0.0858, 0.8064], ["O", 0.6524, 0.5968, 0.4805], ["Hf", 0.3124, 0.775, 0.8259], ["O", 0.2379, 0.4761, 0.5809], ["O", 0.0906, 0.4685, 0.7441], ["O", 0.3227, 0.8604, 0.8854], ["O", 0.3019, 0.3592, 0.7739], ["O", 0.1792, 0.7056, 0.7828], ["O", 0.0855, 0.0568, 0.8767], ["Hf", 0.5494, 0.6195, 0.7981], ["O", 0.7903, 0.2445, 0.9193], ["O", 0.3217, 0.9996, 0.6093], ["O", 0.9316, 0.0311, 0.5246], ["Hf", 0.5801, 0.5854, 0.9207], ["O", 0.7251, 0.2547, 0.7634], ["O", 0.24, 0.0959, 0.764], ["O", 0.5128, 0.6578, 0.7379], ["O", 0.4572, 0.8139, 0.6778], ["O", 0.6079, 0.6139, 0.9898], ["O", 0.1761, 0.222, 0.8329], ["O", 0.4706, 0.4968, 0.5313], ["O", 0.2943, 0.7791, 0.5235], ["Mg", 0.3354, 0.7134, 0.9272], ["O", 0.9296, 0.2881, 0.6863], ["Hf", 0.4038, 0.022, 0.7629], ["O", 0.2273, 0.9954, 0.9405], ["O", 0.9234, 0.4916, 0.6255], ["Mg", 0.3092, 0.1427, 0.6539], ["Hf", 0.6236, 0.8787, 0.8637], ["Mg", 0.0145, 0.1775, 0.6476], ["Hf", 0.0375, 0.8017, 0.7973], ["Hf", 0.6628, 0.13, 0.9126], ["O", 0.6803, 0.2906, 0.6253], ["O", 0.3621, 0.8563, 0.7715], ["Hf", 0.3343, 0.8352, 0.6331], ["O", 0.9655, 0.552, 0.8943], ["O", 0.8389, 0.0526, 0.7182], ["O", 0.6849, 0.965, 0.8088], ["O", 0.7508, 0.8548, 0.5342], ["O", 0.4628, 0.9879, 0.5214], ["Mg", 0.3777, 0.0243, 0.8944], ["O", 0.228, 0.8211, 0.6893], ["Hf", 0.1397, 0.8926, 0.8939], ["O", 0.8643, 0.8509, 0.7777], ["O", 0.8833, 0.4059, 0.7559], ["O", 0.7743, 0.0048, 0.8895], ["O", 0.1237, 0.4712, 0.6576], ["Hf", 0.4, 0.3597, 0.9187], ["O", 0.8607, 0.8195, 0.6212], ["O", 0.9676, 0.8462, 0.8584], ["O", 0.111, 0.1481, 0.4949], ["O", 0.9106, 0.1141, 0.8113], ["Hf", 0.0646, 0.4318, 0.5936], ["O", 0.9958, 0.3022, 0.8845], ["O", 0.3915, 0.0547, 0.8296], ["Hf", 0.736, 0.9268, 0.7403], ["O", 0.2827, 0.3114, 0.5108], ["Hf", 0.5125, 0.3063, 0.6499], ["O", 0.5454, 0.9953, 0.8998], ["Hf", 0.7104, 0.4341, 0.7444], ["Mg", 0.5923, 0.717, 0.689], ["Mg", 0.4547, 0.3438, 0.7453], ["O", 0.7439, 0.7732, 0.71], ["Hf", 0.3699, 0.3614, 0.5608], ["O", 0.1663, 0.736, 0.6148], ["Hf", 0.1644, 0.9834, 0.7062], ["O", 0.5171, 0.2472, 0.5523], ["Mg", 0.7665, 0.4353, 0.6315], ["O", 0.581, 0.7297, 0.5424], ["O", 0.3587, 0.3849, 0.9822], ["Hf", 0.1382, 0.5394, 0.893], ["O", 0.158, 0.1507, 0.6809], ["O", 0.4694, 0.1928, 0.7737], ["O", 0.945, 0.6471, 0.8033], ["O", 0.1687, 0.899, 0.8272]]}, "structure_after_r2scan": {"lattice_angstrom": [[11.592, 0.0, 0.0], [0.0, 11.592, 0.0], [0.0, 0.0, 30.725]], "sites_fractional": [["Ge", 0.0143, 0.0377, 0.4742], ["Ge", 0.2092, 0.2453, 0.467], ["Ge", 0.026, 0.5316, 0.4815], ["Ge", 0.226, 0.741, 0.4731], ["Ge", 0.5153, 0.025, 0.4676], ["Ge", 0.7352, 0.23, 0.4702], ["Ge", 0.5224, 0.518, 0.4737], ["Ge", 0.6861, 0.7501, 0.4933], ["Ge", 0.1103, 0.3914, 0.425], ["Sn", 0.3652, 0.1365, 0.4231], ["Ge", 0.1149, 0.881, 0.4299], ["Sn", 0.371, 0.6259, 0.4257], ["Ge", 0.6209, 0.3736, 0.4279], ["Sn", 0.8775, 0.1291, 0.4182], ["Ge", 0.611, 0.8673, 0.4287], ["Sn", 0.8591, 0.6494, 0.4411], ["Ge", 0.0074, 0.2628, 0.3742], ["Ge", 0.2434, 0.9918, 0.3782], ["Ge", 0.9959, 0.7517, 0.381], ["Ge", 0.2454, 0.4938, 0.3766], ["Ge", 0.5045, 0.2569, 0.3762], ["Ge", 0.7406, 0.9872, 0.3781], ["Ge", 0.5005, 0.7518, 0.3762], ["Ge", 0.7545, 0.5026, 0.3828], ["Ge", 0.125, 0.125, 0.3317], ["Ge", 0.375, 0.375, 0.3317], ["Ge", 0.125, 0.625, 0.3317], ["Ge", 0.375, 0.875, 0.3317], ["Ge", 0.625, 0.125, 0.3317], ["Ge", 0.875, 0.375, 0.3317], ["Ge", 0.625, 0.625, 0.3317], ["Ge", 0.875, 0.875, 0.3317], ["Ge", 0.0041, 0.9959, 0.2861], ["Ge", 0.2459, 0.2541, 0.2861], ["Ge", 0.0041, 0.4959, 0.2861], ["Ge", 0.2459, 0.7541, 0.2861], ["Ge", 0.5041, 0.9959, 0.2861], ["Ge", 0.7459, 0.2541, 0.2861], ["Ge", 0.5041, 0.4959, 0.2861], ["Ge", 0.7459, 0.7541, 0.2861], ["Ge", 0.125, 0.375, 0.2374], ["Sn", 0.375, 0.125, 0.2374], ["Ge", 0.125, 0.875, 0.2374], ["Sn", 0.375, 0.625, 0.2374], ["Ge", 0.625, 0.375, 0.2374], ["Sn", 0.875, 0.125, 0.2374], ["Ge", 0.625, 0.875, 0.2374], ["Sn", 0.875, 0.625, 0.2374], ["Ge", 0.0041, 0.2541, 0.1886], ["Ge", 0.2459, 0.9959, 0.1886], ["Ge", 0.0041, 0.7541, 0.1886], ["Ge", 0.2459, 0.4959, 0.1886], ["Ge", 0.5041, 0.2541, 0.1886], ["Ge", 0.7459, 0.9959, 0.1886], ["Ge", 0.5041, 0.7541, 0.1886], ["Ge", 0.7459, 0.4959, 0.1886], ["Ge", 0.125, 0.125, 0.143], ["Ge", 0.375, 0.375, 0.143], ["Ge", 0.125, 0.625, 0.143], ["Ge", 0.375, 0.875, 0.143], ["Ge", 0.625, 0.125, 0.143], ["Ge", 0.875, 0.375, 0.143], ["Ge", 0.625, 0.625, 0.143], ["Ge", 0.875, 0.875, 0.143], ["Ge", 0.0048, 0.0008, 0.0984], ["Ge", 0.2502, 0.2513, 0.0957], ["Ge", 0.0045, 0.5002, 0.0963], ["Ge", 0.2438, 0.7517, 0.096], ["Ge", 0.4986, 0.9958, 0.0972], ["Ge", 0.7497, 0.2533, 0.0977], ["Ge", 0.5065, 0.4895, 0.0956], ["Ge", 0.7494, 0.7483, 0.0962], ["Ge", 0.1356, 0.3852, 0.0515], ["Sn", 0.3702, 0.1135, 0.0424], ["Ge", 0.1222, 0.883, 0.0491], ["Sn", 0.3784, 0.6235, 0.0481], ["Ge", 0.6316, 0.3644, 0.0458], ["Sn", 0.8906, 0.1392, 0.0489], ["Ge", 0.6168, 0.8669, 0.0515], ["Sn", 0.8842, 0.6315, 0.0418], ["Ge", 0.0171, 0.2773, 0.002], ["Ge", 0.2641, 0.9532, 0.9947], ["Ge", 0.9724, 0.8108, 0.9969], ["Ge", 0.2589, 0.4902, 0.9985], ["Ge", 0.5446, 0.2015, 0.9997], ["Ge", 0.7507, 0.9934, 0.0157], ["Ge", 0.4983, 0.7536, 0.9968], ["Ge", 0.725, 0.5181, 0.001], ["Mg", 0.6225, 0.1352, 0.7916], ["O", 0.4564, 0.4527, 0.6172], ["O", 0.5224, 0.1261, 0.643], ["Mg", 0.441, 0.8251, 0.5433], ["O", 0.6552, 0.0398, 0.5751], ["O", 0.6778, 0.4853, 0.5772], ["O", 0.3554, 0.3065, 0.6865], ["Hf", 0.5479, 0.5912, 0.5833], ["O", 0.0651, 0.9443, 0.7565], ["O", 0.5702, 0.401, 0.914], ["O", 0.0486, 0.208, 0.76], ["Mg", 0.2417, 0.6467, 0.5644], ["O", 0.657, 0.0876, 0.9824], ["Mg", 0.8381, 0.6819, 0.7516], ["O", 0.7118, 0.5875, 0.7737], ["Hf", 0.3418, 0.2203, 0.8236], ["O", 0.5608, 0.4307, 0.7872], ["Mg", 0.873, 0.6686, 0.8604], ["Hf", 0.2309, 0.5212, 0.7733], ["O", 0.6465, 0.6928, 0.6265], ["Mg", 0.9858, 0.4772, 0.7978], ["Hf", 0.614, 0.3808, 0.8504], ["O", 0.5104, 0.2106, 0.9437], ["Hf", 0.885, 0.2106, 0.7428], ["Mg", 0.0275, 0.8292, 0.6155], ["Mg", 0.2915, 0.4599, 0.6609], ["O", 0.1868, 0.6957, 0.8802], ["Mg", 0.1975, 0.2516, 0.7315], ["O", 0.6149, 0.5618, 0.8579], ["O", 0.3923, 0.6952, 0.5935], ["O", 0.6929, 0.9546, 0.6556], ["O", 0.5105, 0.7434, 0.9382], ["O", 0.645, 0.199, 0.8518], ["Hf", 0.6815, 0.8585, 0.5975], ["O", 0.653, 0.0947, 0.4803], ["O", 0.3197, 0.1861, 0.8957], ["Mg", 0.8245, 0.6787, 0.6585], ["O", 0.4365, 0.3409, 0.8521], ["Mg", 0.8471, 0.9589, 0.8299], ["O", 0.0161, 0.8213, 0.9414], ["O", 0.4047, 0.5449, 0.9165], ["Hf", 0.9657, 0.4648, 0.6937], ["Mg", 0.7088, 0.1225, 0.628], ["O", 0.366, 0.605, 0.8078], ["O", 0.3485, 0.0181, 0.697], ["O", 0.5097, 0.7703, 0.8322], ["O", 0.7489, 0.5126, 0.9431], ["Mg", 0.8717, 0.9702, 0.6559], ["Mg", 0.3591, 0.7346, 0.7233], ["O", 0.141, 0.6287, 0.5], ["Mg", 0.848, 0.2197, 0.8554], ["O", 0.8396, 0.897, 0.9813], ["Hf", 0.1381, 0.213, 0.9012], ["O", 0.0427, 0.2674, 0.5923], ["Mg", 0.5209, 0.9747, 0.6741], ["O", 0.8759, 0.1047, 0.6162], ["O", 0.2799, 0.5815, 0.7087], ["O", 0.7856, 0.2402, 0.5258], ["Mg", 0.8588, 0.8729, 0.9156], ["O", 0.2151, 0.38, 0.9055], ["O", 0.1357, 0.4938, 0.8286], ["Mg", 0.1401, 0.66, 0.6789], ["Mg", 0.9314, 0.1736, 0.5597], ["O", 0.0405, 0.9505, 0.6589], ["O", 0.5048, 0.8967, 0.5994], ["O", 0.7746, 0.5112, 0.688], ["Mg", 0.6625, 0.3212, 0.5592], ["O", 0.745, 0.768, 0.8841], ["Mg", 0.7582, 0.0236, 0.5253], ["Hf", 0.8685, 0.3974, 0.9153], ["Hf", 0.4728, 0.0796, 0.5789], ["O", 0.9661, 0.6487, 0.6975], ["O", 0.5708, 0.9953, 0.7367], ["O", 0.9359, 0.3846, 0.9756], ["O", 0.0067, 0.4632, 0.5315], ["O", 0.0998, 0.2, 0.9647], ["O", 0.3557, 0.2332, 0.6031], ["O", 0.3471, 0.8259, 0.9838], ["O", 0.1952, 0.5771, 0.957], ["O", 0.5777, 0.371, 0.702], ["O", 0.7903, 0.3883, 0.8525], ["Hf", 0.0907, 0.0828, 0.8052], ["O", 0.6552, 0.5965, 0.4781], ["Hf", 0.3097, 0.7717, 0.825], ["O", 0.2374, 0.4743, 0.5811], ["O", 0.0869, 0.4665, 0.7428], ["O", 0.3181, 0.8549, 0.8852], ["O", 0.2978, 0.3547, 0.773], ["O", 0.1763, 0.7007, 0.7814], ["O", 0.0818, 0.0503, 0.8759], ["Hf", 0.5439, 0.6153, 0.7973], ["O", 0.7859, 0.2384, 0.9199], ["O", 0.32, 0.9975, 0.6082], ["O", 0.9299, 0.0319, 0.5224], ["Hf", 0.5735, 0.5777, 0.9212], ["O", 0.7231, 0.2514, 0.7635], ["O", 0.2389, 0.0963, 0.7638], ["O", 0.5083, 0.6538, 0.7369], ["O", 0.4552, 0.8114, 0.676], ["O", 0.5992, 0.6043, 0.9911], ["O", 0.1713, 0.2175, 0.8328], ["O", 0.4702, 0.4946, 0.529], ["O", 0.2909, 0.779, 0.5225], ["Mg", 0.3289, 0.7061, 0.9276], ["O", 0.9266, 0.2857, 0.6852], ["Hf", 0.4015, 0.019, 0.7614], ["O", 0.2173, 0.9859, 0.9415], ["O", 0.9203, 0.4899, 0.6242], ["Mg", 0.3063, 0.1403, 0.6521], ["Hf", 0.621, 0.8745, 0.8624], ["Mg", 0.0116, 0.1786, 0.646], ["Hf", 0.0357, 0.7976, 0.7955], ["Hf", 0.6591, 0.1249, 0.9121], ["O", 0.6768, 0.2902, 0.6233], ["O", 0.358, 0.8536, 0.7706], ["Hf", 0.3334, 0.8322, 0.6309], ["O", 0.961, 0.5463, 0.8941], ["O", 0.8364, 0.0509, 0.7169], ["O", 0.6824, 0.9596, 0.8077], ["O", 0.7475, 0.8544, 0.5326], ["O", 0.4595, 0.9872, 0.5198], ["Mg", 0.3752, 0.018, 0.893], ["O", 0.2268, 0.8178, 0.6875], ["Hf", 0.1345, 0.8851, 0.8933], ["O", 0.863, 0.8487, 0.7762], ["O", 0.8794, 0.4041, 0.7546], ["O", 0.7713, 0.0007, 0.8887], ["O", 0.12, 0.4695, 0.6566], ["Hf", 0.3937, 0.3514, 0.9185], ["O", 0.8576, 0.8172, 0.6198], ["O", 0.9643, 0.8385, 0.8577], ["O", 0.113, 0.1464, 0.4934], ["O", 0.9081, 0.1094, 0.8108], ["Hf", 0.0622, 0.4318, 0.5925], ["O", 0.9907, 0.2962, 0.8848], ["O", 0.3886, 0.0487, 0.8286], ["Hf", 0.7338, 0.9249, 0.7392], ["O", 0.2802, 0.313, 0.5099], ["Hf", 0.5097, 0.3043, 0.6487], ["O", 0.5426, 0.989, 0.8993], ["Hf", 0.7062, 0.4316, 0.7436], ["Mg", 0.5886, 0.7127, 0.6878], ["Mg", 0.4505, 0.3397, 0.7442], ["O", 0.739, 0.7712, 0.709], ["Hf", 0.3689, 0.3607, 0.5596], ["O", 0.1634, 0.7322, 0.6131], ["Hf", 0.162, 0.979, 0.7042], ["O", 0.5144, 0.2449, 0.5506], ["Mg", 0.7629, 0.4354, 0.6297], ["O", 0.5778, 0.7258, 0.5389], ["O", 0.3517, 0.3757, 0.9821], ["Hf", 0.1332, 0.5324, 0.8921], ["O", 0.1542, 0.1471, 0.6795], ["O", 0.4666, 0.1888, 0.773], ["O", 0.9419, 0.6436, 0.8021], ["O", 0.1646, 0.8918, 0.8268]]}, "definitions": "The barrier for holes is the channel's valence edge less the insulator's, and that for electrons is the insulator's conduction edge less the channel's. By our own rule, the glass's valence edge passes over one filled level for every 20 anions, which in oxides usually puts it 0.2 to 0.7 eV under the highest, and with nitrogen can put it further. Its conduction edge passes over up to as many empty levels that are spread over fewer than ten atoms.", "notes_on_the_results": {"caveats": ["The channel has next to no gap in this calculation, and any that the real one has would lower the barrier for electrons."]}, "run_times": ["r²SCAN and HSE06 on the channel's crystal in our DFT code (8 atoms): 55 s on 16 vCPUs (Intel Xeon).", "melt, quench and vibrations of the glass with PET-MAD, 6 runs (110 atoms): 1,648 to 2,528 s each on 4 vCPUs (AMD EPYC).", "r²SCAN relaxation of the glass in our DFT code, 6 runs (110 atoms): 123 to 495 s each on 16 vCPUs (AMD EPYC, Intel Xeon).", "levels of the glass in our DFT code, once with HSE06 and twice with dielectric-dependent PBE0, 6 runs (110 atoms): 381 to 506 s each on 16 vCPUs (AMD EPYC).", "melt and quench of the insulator on the channel with PET-MAD, 10 runs (244 atoms): 946 to 1,905 s each on 16 vCPUs (AMD EPYC, Intel Xeon).", "r²SCAN relaxation of the stack in our DFT code, 10 runs (244 atoms): 389 to 676 s each on 16 vCPUs (AMD EPYC, Intel Xeon)."]}